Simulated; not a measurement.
{"title": "On InF₃(01-12), AlCl(CH₃)₂ hands one CH₃ to one In atom that has 1 already, and leaves with one of the surface's halogen atoms", "sort": "barrier of a ligand exchange", "process": "A model of a step in thermal atomic layer etching. Materials and reagents are varied systematically, so this pair needn't be a known or workable etch.", "equation": "F* + AlCl(CH₃)₂ → CH₃* + AlFCl(CH₃)", "notation": "A star marks what is bound to the surface. Each gas is the one written molecule, though some would condense or form dimers, as those of Al and Ga do strongly.", "surface": "InF₃(01-12). The reacting atom is one of the top In atoms, chosen for its low coordination. Before any exchange it has 6 F as neighbours, of which no F is terminal. Only paths that hand the ligand to that atom were searched. It already carries 1 CH₃ in place of as many of the surface's F, in the lowest form that a search with the potential and DFT's relaxations found.", "series": [{"series": "On fluorides and fluorinated surfaces, AlCl(CH₃)₂ hands one CH₃ to a metal atom that has 1 already, and leaves with one of the surface's halogen atoms", "what_changes": "the surface", "here": "InF₃(01-12)"}, {"series": "On InF₃(01-12), AlCl(CH₃)₂ hands one CH₃ after another to one In atom", "what_changes": "the number that the atom has already", "here": 1}], "method": {"slab": "The slab was cut from the crystal, at r²SCAN+rVV10's lattice, as a stoichiometric and nonpolar one whose ending the learned potential PET-MAD chose. Both its sides were relaxed in r²SCAN+rVV10 before its lowest atoms were held. As it relaxed, the face rebuilt itself, so that its top octahedra share edges in pairs, and none has a terminal F. For this record DFT relaxed all but the 24 held atoms of the slab's 99 (In₂₄CH₃F₇₁), in a periodic cell of 11.46 by 11.74 Å at 61° (1.17 nm²) that is 27.5 Å high.", "dft": "Plane-wave PAW DFT, with a cutoff of 570 eV (around which the plane waves fade out), the Γ point alone, Gaussian smearing of 0.02 eV and a dipole correction. Each gas is one molecule in a box, at the same cutoff. Structures were converged on r²SCAN+rVV10's own forces, to 0.03 eV/Å unless a doubt says otherwise, by our optimiser, in which a learned potential only chooses the next point. Each energy is then a single point with a search for lower electronic states, magnetic ones included. The values in HSE06-D3(BJ), rev-vdW-DF2, RPBE and ωB97M-V are such single points on r²SCAN+rVV10's structures, and not those methods' own minima or saddles. RPBE has no dispersion term, so can put a state that dispersion binds, as it does a large adsorbed molecule, far too high.", "search": "Paths were searched with the potential PET-MAD (PET-MAD-S 1.6, learned from r²SCAN without spin), with D3(BJ) added. From 32 choices of reacting atoms it relaxed 224 poses with the bonds half made, tried to climb from 39 of them to saddles, and drove the bonds from 20 other starts, and found 22 paths, repeats included. The choices were of these sorts: Al goes to a bridging F of the same In atom; Al goes to a bridging F that isn't bonded to that In atom. 3 of the lowest paths were then tried in the DFT run that gave the path that was first chosen. Each saddle has a negative curvature in DFT, and was followed down on both sides. A lower path, or another reaction altogether, may exist. Any barrier between the gas and the path's start wasn't searched for in DFT. Where a path's products lie above its saddle, it was ranked mostly by their energy in the potential.", "zero_point_terms": "They are harmonic, from the vibrations of 17 atoms at and around the reacting bonds, with all the others held. None is given for a value whose free molecule isn't wholly among those atoms.", "warnings": "The optimiser's points go through the program's interface for dynamics, which can warn of a trajectory's energy whenever the search jumps to an unrelated structure. A real change of electronic state at a given structure shows against its single point, and is then listed as a doubt."}, "known_errors": ["This sort missed our check against the temperatures at which chlorosilanes begin to exchange Cl for F on fluoride powders, which tests only an order. Over 14 cases, the path's highest point over the free reagent in r²SCAN+rVV10 put 16 of 22 like pairs (73%) in the measured order, where the mark was 75% and chance gives 50%. No other reagent or sort of surface was tested. Si(CH₃)₄, which doesn't react, lay above SiCl₄ on 5 of the 5 fluorides that have both values, where the mark was 5 of 6. No single step's measured barrier was found.", "A search with twice the effort and another seed led DFT to a highest saddle or a product over 0.1 eV lower in 8 of 28 repeated cases (by up to 1.19 eV), and to another sort of outcome in 3. On bare oxides alone, it found a lower one in 4 of 7. A finer k-mesh changed 14 cases' energies by 0.003 eV on average (0.4% of their mean size), and by at most 0.01.", "Molecules and crystals passed our check of the changes between like cases, against measured or tabulated enthalpies, which include the vibrations that these energies lack. r²SCAN+rVV10's mean errors, with their shares of the enthalpies' mean size, were 0.17 eV (5%) for 19 sublimations of halides, 0.10 eV (9%) for 13 gaseous dimers and adducts, 0.31 eV (33%) for 9 gas reactions that each exchange two to four F for Cl (half of it from InF₃ alone) and 0.33 eV (35%) for 4 reactions that form gaseous acetylacetonates. In the first two groups its values mostly lie above the enthalpies. On r²SCAN+rVV10's structures the four shares were 4, 8, 50 and 52% in HSE06-D3(BJ); 11, 10, 39 and 46% in rev-vdW-DF2; 43, 42, 41 and 53% in RPBE; 4, 5, 35 and 24% in ωB97M-V.", "Energies are electronic ones, extrapolated to no smearing, with no zero-point, thermal or entropy terms and no spin–orbit coupling. They hold for this slab and coverage, and the slab's size wasn't varied for this case.", "No deeper bound state was searched for in this case."], "doubts": ["Some of these results are doubtful; see the notes after them."], "reacting_bonds": {"site_and_mechanism": "Al goes to a bridging F that isn't bonded to that In atom", "bonds_to_form": ["C106–In22", "Al100–F88"], "bonds_to_break": ["Al100–C106"]}, "outcome": "Three saddles were found on the path. The step's largest rise is from the path's end to the products apart. ", "values": [{"quantity": "barrier, with further reactions", "definition": "The energy of saddle 3 less that of intermediate 1. It's the path's largest rise from a minimum to a later saddle. It isn't that of the equation as written, since other bonds have changed too (in saddle 3, In22–C96 parted; in intermediate 1, In22–C96 parted).", "eV": {"r²SCAN+rVV10": 0.6, "HSE06-D3(BJ)": 0.73, "rev-vdW-DF2": 0.66, "RPBE": 1.02, "ωB97M-V": 0.64}, "agreement": "The slab's 4 methods with dispersion span 0.13 eV, or 22% of r²SCAN+rVV10's value.", "zero_point_term_to_add_eV": {"r²SCAN+rVV10": 0.0}}, {"quantity": "saddle's energy from the gas, with further reactions", "definition": "The energy of saddle 3 less that of the reactants apart. It's negative where the saddle lies below the gas's level. Each method takes its own largest such value, among the sound states that it calculated, so in rev-vdW-DF2 it's from the reactants apart to saddle 1. It isn't that of the equation as written, since other bonds have changed too (in saddle 3, In22–C96 parted).", "eV": {"r²SCAN+rVV10": -1.87, "HSE06-D3(BJ)": -1.78, "rev-vdW-DF2": -1.54, "RPBE": -0.49, "ωB97M-V": -1.78}, "agreement": "The slab's 4 methods with dispersion agree on the sign, and span 0.33 eV, or 18% of r²SCAN+rVV10's value. RPBE, without dispersion, has the same sign as r²SCAN+rVV10."}, {"quantity": "reverse barrier, with further reactions", "definition": "The energy of saddle 3 less that of the path's end. It's the largest such rise on the way back from the path's end. Each method takes its own largest such value, among the sound states that it calculated, so in rev-vdW-DF2 it's from the path's end to saddle 1. It isn't that of the equation as written, since other bonds have changed too (in saddle 3, In22–C96 parted; in the path's end, In22–C96 parted).", "eV": {"r²SCAN+rVV10": 1.39, "HSE06-D3(BJ)": 1.35, "rev-vdW-DF2": 1.47, "RPBE": 1.19, "ωB97M-V": 1.42}, "agreement": "The slab's 4 methods with dispersion span 0.12 eV, or 9% of r²SCAN+rVV10's value.", "zero_point_term_to_add_eV": {"r²SCAN+rVV10": -0.04}}, {"quantity": "largest rise, with further reactions", "definition": "Each method's own largest rise from one state to a later one, between the reactants and the products, among the states that it calculated. In r²SCAN+rVV10 it's from the path's end to the products apart. It isn't that of the equation as written, since other bonds have changed too (in the surface after the step, In22–C96 parted; in the path's end, In22–C96 parted).", "eV": {"r²SCAN+rVV10": 2.72, "HSE06-D3(BJ)": 2.51, "rev-vdW-DF2": 2.22, "RPBE": 1.08, "ωB97M-V": 2.62}, "agreement": "The slab's 4 methods with dispersion span 0.50 eV, or 18% of r²SCAN+rVV10's value."}, {"quantity": "adsorption energy", "definition": "The energy of the adsorbed complex less that of the reactants apart. It's negative where the gas binds. That state is a chemically bound adduct, with Al100–F88 formed. Only places near the reacting sites were searched.", "eV": {"r²SCAN+rVV10": -2.45, "HSE06-D3(BJ)": -2.38, "rev-vdW-DF2": -2.14, "RPBE": -1.2, "ωB97M-V": -2.36}, "agreement": "The slab's 4 methods with dispersion agree on the sign, and span 0.31 eV, or 13% of r²SCAN+rVV10's value. RPBE, without dispersion, has the same sign as r²SCAN+rVV10."}, {"quantity": "reaction energy, with further reactions", "definition": "The energy of the products apart less that of the reactants apart. It's negative where the step releases energy. The surface after was relaxed from this path's end, and may not be in its lowest form. It isn't that of the equation as written, since other bonds have changed too (in the surface after the step, In22–C96 parted).", "eV": {"r²SCAN+rVV10": -0.55, "HSE06-D3(BJ)": -0.62, "rev-vdW-DF2": -0.79, "RPBE": -0.6, "ωB97M-V": -0.57}, "agreement": "The slab's 4 methods with dispersion agree on the sign, and span 0.24 eV, or 44% of r²SCAN+rVV10's value. RPBE, without dispersion, has the same sign as r²SCAN+rVV10."}, {"quantity": "reaction energy before anything leaves, with further reactions", "definition": "The energy of the path's end less that of the reactants apart. It isn't that of the equation as written, since other bonds have changed too (in the path's end, In22–C96 parted).", "eV": {"r²SCAN+rVV10": -3.26, "HSE06-D3(BJ)": -3.13, "rev-vdW-DF2": -3.01, "RPBE": -1.68, "ωB97M-V": -3.2}, "agreement": "The slab's 4 methods with dispersion agree on the sign, and span 0.25 eV, or 8% of r²SCAN+rVV10's value. RPBE, without dispersion, has the same sign as r²SCAN+rVV10."}, {"quantity": "desorption energy of what leaves, with further reactions", "definition": "The energy of the products apart less that of the path's end. It includes the surface's relaxation afterwards, and no barrier to it was searched for. It isn't that of the equation as written, since other bonds have changed too (in the surface after the step, In22–C96 parted; in the path's end, In22–C96 parted).", "eV": {"r²SCAN+rVV10": 2.72, "HSE06-D3(BJ)": 2.51, "rev-vdW-DF2": 2.22, "RPBE": 1.08, "ωB97M-V": 2.62}, "agreement": "The slab's 4 methods with dispersion agree on the sign, and span 0.50 eV, or 18% of r²SCAN+rVV10's value. RPBE, without dispersion, has the same sign as r²SCAN+rVV10."}], "notes": ["The bond Al100–F88 is already made at the path's start, so the reagent is chemically bound there, and any barrier to that bond's forming is unknown.", "No rate is given, since the barrier or the vibrations that were calculated don't support one."], "states": {"about": "All of these are r²SCAN+rVV10's, unless a key names another method. An atom's number is its place in the cell, and a bonded neighbour is any atom within about 1.3 times the sum of the covalent radii, which at a saddle can be a mere contact. Energies count from the surface before the step, with any arriving gas far away. An imaginary wavenumber is from DFT's curvature along a direction that the optimiser's model gave, so its size is a lower limit. Stiff vibrations are the harmonic ones above 1300 cm⁻¹, of the atoms around the reacting bonds alone. A slab's gap and edges are those of the whole thin slab at its k-points, surface states and underside included, so they aren't the material's own. Where a molecule has no bound empty level, its LUMO is a state of its box. The dipole is the whole cell's, and is positive where its positive end is on top.", "in_order": [{"state": "the surface before the step", "is": "a minimum", "bonded_neighbours_Å": {"In22": "F42 2.11, F41 2.13, F87 2.19, F90 2.20, F74 2.23, C96 2.14", "F88": "In17 2.11, In21 2.16"}, "bader_charges_e": {"In22": 1.91, "F88": -0.74}, "gap_eV": {"r²SCAN+rVV10": 2.54, "HSE06-D3(BJ)": 3.43}, "band_edges_from_the_vacuum_eV": {"r²SCAN+rVV10": {"highest_filled": -7.24, "lowest_empty": -4.69}, "HSE06-D3(BJ)": {"highest_filled": -7.81, "lowest_empty": -4.38}}, "dipole_e_Å": 0.09}, {"state": "the arriving gas", "is": "a molecule of AlC₂H₆Cl", "lengths_Å": {"Al100–C106": 1.94}, "stiff_vibrations_per_cm": [1443, 1444, 3019, 3086, 3107], "bonded_neighbours_Å": {"Al100": "C106 1.94, C102 1.94, Cl101 2.11", "C106": "H107 1.09, H108 1.09, H109 1.09, Al100 1.94"}, "bader_charges_e": {"Al100": 2.36, "C106": -0.77}, "homo_lumo_gap_eV": {"r²SCAN+rVV10": 5.82, "HSE06-D3(BJ)": 6.49}}, {"state": "the adsorbed complex", "is": "a minimum off the path, the lowest that was found with the gas whole, which may lie at another site", "energy_eV": -2.45, "lengths_Å": {"Al100–C106": 1.94, "Al100–F88": 1.76, "Cl101–In17": 2.5}, "stiff_vibrations_per_cm": [1447, 1448, 3019, 3087, 3095], "bonded_neighbours_Å": {"In17": "F68 2.06, F73 2.06, F71 2.06, F69 2.07, F70 2.14, Cl101 2.50", "F88": "Al100 1.76, In21 2.14", "Al100": "F88 1.76, C106 1.94, C102 1.98, Cl101 2.30", "Cl101": "Al100 2.30, In17 2.50", "C106": "H108 1.09, H109 1.09, H107 1.09, Al100 1.94"}, "bader_charges_e": {"In17": 2.16, "F88": -0.86, "Al100": 2.44, "Cl101": -0.72, "C106": -0.74, "sum over the atoms from the gas": 0.24}, "gap_eV": {"r²SCAN+rVV10": 2.26, "HSE06-D3(BJ)": 3.17}, "dipole_e_Å": 0.07, "other_bonds_since_the_reactants": "In17–Cl101 formed, and In17–F88 parted"}, {"state": "the path's start", "is": "a minimum", "energy_eV": -2.3, "lengths_Å": {"C106–In22": 4.91, "Al100–F88": 1.77, "Al100–C106": 1.94}, "other_bonds_since_the_reactants": "In21–Cl101 formed, and In21–F88 parted"}, {"state": "saddle 1", "is": "a saddle", "energy_eV": -1.91, "lengths_Å": {"C106–In22": 4.21, "Al100–F88": 1.76, "Al100–C106": 1.95}, "angles_deg": {"Al100–C106–In22": 107, "C106–Al100–F88": 109}, "imaginary_wavenumber_per_cm": 128, "stiff_vibrations_per_cm": [1441, 1446, 3012, 3085, 3095], "bonded_neighbours_Å": {"In22": "F42 2.08, F90 2.11, F74 2.11, F87 2.11, F41 2.14, C96 2.37", "F88": "Al100 1.76, In17 2.11", "Al100": "F88 1.76, C102 1.94, C106 1.95, Cl101 2.32", "C106": "H108 1.09, H109 1.09, H107 1.09, Al100 1.95"}, "bader_charges_e": {"In22": 2.1, "F88": -0.86, "Al100": 2.44, "C106": -0.73}, "gap_eV": {"r²SCAN+rVV10": 2.02, "HSE06-D3(BJ)": 2.96}, "dipole_e_Å": 0.11, "other_bonds_since_the_reactants": "In21–Cl101 and In24–C96 formed, and In21–F88 parted"}, {"state": "intermediate 1", "is": "a minimum", "energy_eV": -2.47, "lengths_Å": {"C106–In22": 4.01, "Al100–F88": 1.76, "Al100–C106": 1.95}, "stiff_vibrations_per_cm": [1443, 1452, 3019, 3087, 3089], "bonded_neighbours_Å": {"In22": "F90 2.00, F42 2.02, F41 2.04, F74 2.07, F87 2.08", "F88": "Al100 1.76, In17 2.12", "Al100": "F88 1.76, C102 1.94, C106 1.95, Cl101 2.34", "C106": "H109 1.09, H108 1.09, H107 1.09, Al100 1.95"}, "bader_charges_e": {"In22": 2.21, "F88": -0.86, "Al100": 2.44, "C106": -0.73}, "gap_eV": {"r²SCAN+rVV10": 1.84, "HSE06-D3(BJ)": 2.76}, "dipole_e_Å": -0.09, "other_bonds_since_the_reactants": "In21–Cl101 and In24–C96 formed, and In21–F88 and In22–C96 parted"}, {"state": "saddle 2", "is": "a saddle", "energy_eV": -1.89, "lengths_Å": {"C106–In22": 2.22, "Al100–F88": 1.7, "Al100–C106": 2.3}, "angles_deg": {"Al100–C106–In22": 110, "C106–Al100–F88": 113}, "imaginary_wavenumber_per_cm": 208, "stiff_vibrations_per_cm": [1455, 1499, 2908, 3019, 3067], "bonded_neighbours_Å": {"In22": "F90 2.06, F42 2.08, F87 2.14, F41 2.17, F74 2.20, C106 2.22", "F88": "Al100 1.70, In17 2.25", "Al100": "F88 1.70, C102 1.92, C106 2.30, Cl101 2.19", "C106": "H108 1.10, H107 1.10, H109 1.11, In22 2.22, Al100 2.30"}, "bader_charges_e": {"In22": 2.04, "F88": -0.87, "Al100": 2.48, "C106": -0.55}, "gap_eV": {"r²SCAN+rVV10": 2.53, "HSE06-D3(BJ)": 3.42}, "dipole_e_Å": 0.54, "other_bonds_since_the_reactants": "In21–Cl101 and In24–C96 formed, and In21–F88 and In22–C96 parted"}, {"state": "intermediate 2", "is": "a minimum", "energy_eV": -2.46, "lengths_Å": {"C106–In22": 3.97, "Al100–F88": 1.77, "Al100–C106": 1.95}, "other_bonds_since_the_reactants": "In21–Cl101 and In24–C96 formed, and In21–F88 and In22–C96 parted"}, {"state": "saddle 3", "is": "a saddle", "energy_eV": -1.87, "lengths_Å": {"C106–In22": 2.22, "Al100–F88": 1.71, "Al100–C106": 2.42}, "angles_deg": {"Al100–C106–In22": 111, "C106–Al100–F88": 105}, "imaginary_wavenumber_per_cm": 98, "stiff_vibrations_per_cm": [1448, 1487, 2929, 3053, 3144], "bonded_neighbours_Å": {"In22": "F90 2.05, F42 2.10, F87 2.12, F74 2.20, F41 2.21, C106 2.22", "F88": "Al100 1.71, In17 2.25", "Al100": "F88 1.71, C102 1.92, C106 2.42, H107 2.02, Cl101 2.18", "C106": "H108 1.09, H109 1.10, H107 1.10, In22 2.22, Al100 2.42"}, "bader_charges_e": {"In22": 2.02, "F88": -0.87, "Al100": 2.46, "C106": -0.44}, "gap_eV": {"r²SCAN+rVV10": 2.56, "HSE06-D3(BJ)": 3.45}, "dipole_e_Å": 0.48, "other_bonds_since_the_reactants": "In21–Cl101, In24–C96 and Al100–H107 formed, and In21–F88 and In22–C96 parted"}, {"state": "the path's end", "is": "a minimum", "energy_eV": -3.26, "lengths_Å": {"C106–In22": 2.14, "Al100–F88": 1.72, "Al100–C106": 3.68}, "stiff_vibrations_per_cm": [1449, 1461, 3055, 3149, 3171], "bonded_neighbours_Å": {"In22": "F90 2.07, F42 2.09, F87 2.17, F74 2.26, F41 2.53, C106 2.14", "F88": "Al100 1.72, In17 2.18", "Al100": "F88 1.72, F41 1.76, C102 1.92, Cl101 2.24", "C106": "H107 1.09, H108 1.09, H109 1.09, In22 2.14"}, "bader_charges_e": {"In22": 1.87, "F88": -0.86, "Al100": 2.5, "C106": -0.35}, "gap_eV": {"r²SCAN+rVV10": 2.5, "HSE06-D3(BJ)": 3.39}, "dipole_e_Å": 0.3, "other_bonds_since_the_reactants": "In21–Cl101, In24–C96 and F41–Al100 formed, and In21–F88 and In22–C96 parted"}, {"state": "the surface after the step", "is": "a minimum", "lengths_Å": {"C106–In22": 2.14}, "stiff_vibrations_per_cm": [1450, 1458, 3050, 3150, 3159], "bonded_neighbours_Å": {"In22": "F90 2.12, F42 2.14, F87 2.19, F74 2.22, F41 2.27, C106 2.14", "C106": "H107 1.09, H108 1.09, H109 1.09, In22 2.14"}, "bader_charges_e": {"In22": 1.89, "C106": -0.35}, "gap_eV": {"r²SCAN+rVV10": 2.15, "HSE06-D3(BJ)": 3.01}, "band_edges_from_the_vacuum_eV": {"r²SCAN+rVV10": {"highest_filled": -6.94, "lowest_empty": -4.79}, "HSE06-D3(BJ)": {"highest_filled": -7.5, "lowest_empty": -4.49}}, "dipole_e_Å": -0.02, "other_bonds_since_the_reactants": "In24–C96 formed, and In22–C96 parted"}, {"state": "the leaving gas", "is": "a molecule of AlCH₃ClF", "lengths_Å": {"Al100–F88": 1.64}, "bonded_neighbours_Å": {"F88": "Al100 1.64", "Al100": "F88 1.64, C102 1.92, Cl101 2.09"}, "bader_charges_e": {"F88": -0.89, "Al100": 2.44}, "homo_lumo_gap_eV": {"r²SCAN+rVV10": 6.89, "HSE06-D3(BJ)": 7.4}}]}, "structures": {"about": "Positions in Å of the reacting groups and the atoms that hold them, with the vacuum along +z. The minima and saddles are r²SCAN+rVV10's. The slab is periodic in its plane, so two bonded atoms may be printed a cell apart.", "the path's start": "In17 1.85 4.99 14.77; In21 -1.15 2.64 14.98; In22 1.87 0.00 15.17; F41 0.08 1.12 15.59; F42 1.63 0.59 13.17; F74 3.20 1.72 15.53; F87 0.38 -1.41 14.43; F88 1.80 4.13 16.69; F90 3.60 -1.14 14.31; C96 2.22 -0.86 17.11; Al100 0.85 4.18 18.18; Cl101 -1.23 3.63 17.28; C102 0.69 6.03 18.74; H103 1.61 6.39 19.22; H104 0.50 6.70 17.89; H105 -0.12 6.19 19.46; C106 1.35 2.65 19.27; H107 2.43 2.56 19.38; H108 0.98 1.72 18.82; H109 0.92 2.71 20.28", "saddle 1": "In17 1.67 5.19 14.88; In21 -1.05 2.52 15.03; In22 2.10 -0.04 14.93; F41 0.38 1.06 15.57; F42 1.47 0.65 13.07; F74 3.18 1.64 15.59; F87 0.56 -1.48 14.73; F88 1.82 4.37 16.81; F90 3.57 -0.95 13.73; C96 3.22 -1.19 16.68; Al100 1.06 3.71 18.26; Cl101 -1.05 3.41 17.36; C102 0.82 5.15 19.54; H103 1.77 5.42 20.02; H104 0.44 6.06 19.07; H105 0.13 4.89 20.34; C106 1.81 1.96 18.63; H107 2.91 1.97 18.58; H108 1.46 1.22 17.90; H109 1.54 1.59 19.62", "saddle 2": "In17 1.85 4.89 14.79; In21 -1.23 2.55 14.79; In22 1.76 0.13 15.12; F41 -0.30 0.81 15.24; F42 1.52 0.61 13.12; F74 3.31 1.67 15.46; F87 0.54 -1.61 14.89; F88 2.04 3.72 16.70; F90 3.34 -1.07 14.57; C96 4.90 -2.10 17.23; Al100 1.26 2.66 17.78; Cl101 -0.86 3.02 17.37; C102 1.78 2.87 19.62; H103 2.86 2.76 19.75; H104 1.51 3.87 19.98; H105 1.29 2.14 20.27; C106 1.64 0.44 17.32; H107 2.49 0.99 17.77; H108 1.79 -0.54 17.77; H109 0.64 0.69 17.71", "saddle 3": "In17 1.83 4.90 14.76; In21 -1.19 2.66 14.76; In22 1.88 0.00 15.17; F41 0.15 1.33 15.50; F42 1.49 0.53 13.18; F74 3.33 1.64 15.41; F87 0.36 -1.45 14.92; F88 1.81 3.62 16.60; F90 3.40 -1.13 14.41; C96 4.90 -2.06 17.18; Al100 0.99 2.66 17.76; Cl101 -1.11 3.15 17.39; C102 1.50 2.90 19.60; H103 2.57 2.74 19.74; H104 1.27 3.91 19.93; H105 0.98 2.20 20.26; C106 1.75 0.40 17.35; H107 2.40 1.29 17.32; H108 2.14 -0.24 18.14; H109 0.67 0.53 17.50", "the path's end": "In17 1.86 4.96 14.65; In21 -1.14 2.78 14.83; In22 2.02 -0.18 15.07; F41 0.45 1.58 15.97; F42 1.58 0.62 13.19; F74 3.27 1.62 15.62; F87 0.27 -1.31 14.47; F88 1.88 3.91 16.56; F90 3.67 -1.06 14.18; C96 5.04 -2.20 17.11; Al100 0.96 2.65 17.28; Cl101 -1.07 3.59 17.27; C102 1.63 2.00 18.95; H103 2.68 1.70 18.86; H104 1.58 2.79 19.70; H105 1.07 1.15 19.33; C106 1.81 -0.93 17.06; H107 2.55 -0.50 17.73; H108 1.94 -2.01 17.00; H109 0.80 -0.70 17.41"}, "notes_on_the_results": {"doubts": ["By intermediate 1, In22–C96 parted too. The equation doesn't show that, and the energies include it.", "Saddle 2 only turns a CH₃, and intermediates 1 and 2 are the same minimum, so that saddle may not be needed.", "By saddle 3, In22–C96 parted too. The equation doesn't show that, so the barrier may be partly another reaction's."]}, "run_times": ["search for low forms with the learned potential PET-MAD and D3(BJ), 2 runs (99 to 102 atoms): 863 to 1,685 s each on 16 vCPUs (AMD EPYC).", "r²SCAN+rVV10 relaxation, with the learned potential PET-MAD choosing the steps, 16 runs (96 to 109 atoms): 27 to 170 s each on 16 vCPUs (AMD EPYC, AMD EPYC 9755, Intel Xeon 6975P-C, Intel Xeon Platinum 8375C).", "r²SCAN+rVV10 single point, with a search for lower electronic states, 26 runs (96 to 109 atoms): 42 to 218 s each on 16 vCPUs (AMD EPYC, AMD EPYC 9755, Intel Xeon, Intel Xeon 6975P-C).", "search for a molecule's low forms with the learned potential OrbMol-v2, 2 runs (7 to 10 atoms): 16 to 21 s each on 8 vCPUs (AMD EPYC).", "search for the step's paths with the learned potential PET-MAD and D3(BJ) (109 atoms): 6,761 s on 16 vCPUs (AMD EPYC).", "r²SCAN+rVV10 relaxation of a molecule in the DFT code, with the learned potential PET-MAD choosing the steps, 3 runs (7 to 10 atoms): 19 to 39 s each on 8 vCPUs (AMD EPYC, Intel Xeon).", "r²SCAN+rVV10 single point of a molecule in the DFT code, with a search for lower electronic states, 5 runs (7 to 10 atoms): 25 to 54 s each on 8 vCPUs (AMD EPYC, Intel Xeon).", "r²SCAN+rVV10 search for saddles and their ends in the DFT code, with the learned potential PET-MAD choosing the steps, 3 runs (109 atoms): 2,354 to 6,847 s each on 16 vCPUs (AMD EPYC, Intel Xeon 6975P-C, Intel Xeon Platinum 8375C).", "rev-vdW-DF2 single point of a molecule in the DFT code, with a search for lower electronic states, 4 runs (7 to 10 atoms): 18 to 37 s each on 8 vCPUs (AMD EPYC, Intel Xeon).", "RPBE single point of a molecule in the DFT code, with a search for lower electronic states, 4 runs (7 to 10 atoms): 11 to 24 s each on 8 vCPUs (AMD EPYC, Intel Xeon).", "HSE06-D3(BJ) single point of a molecule in the DFT code, with a search for lower electronic states, 4 runs (7 to 10 atoms): 32 to 42 s each on 8 vCPUs (AMD EPYC, AMD EPYC 9755).", "ωB97M-V single point of a molecule in the DFT code, with a search for lower electronic states, 2 runs (7 to 10 atoms): 50 to 106 s each on 8 vCPUs (AMD EPYC, AMD EPYC 9755).", "rev-vdW-DF2 single point, with a search for lower electronic states, 4 runs (96 to 102 atoms): 29 to 50 s each on 16 vCPUs (AMD EPYC).", "RPBE single point, with a search for lower electronic states, 4 runs (96 to 102 atoms): 19 to 104 s each on 16 vCPUs (AMD EPYC, Intel Xeon).", "HSE06-D3(BJ) single point, with a search for lower electronic states (99 atoms): 14 s on one H100.", "ωB97M-V single point, with a search for lower electronic states (99 atoms): 25 s on one H100.", "rev-vdW-DF2 single points on 4 structures in the DFT code, with a search for lower electronic states (109 atoms): 179 s on 16 vCPUs (AMD EPYC).", "RPBE single points on 4 structures in the DFT code, with a search for lower electronic states (109 atoms): 226 s on 16 vCPUs (Intel Xeon).", "HSE06-D3(BJ) single points on 4 structures in the DFT code, with a search for lower electronic states (109 atoms): 780 s on 16 vCPUs (AMD EPYC).", "ωB97M-V single points on 4 structures in the DFT code, with a search for lower electronic states (109 atoms): 6,902 s on 16 vCPUs (Intel Xeon).", "r²SCAN+rVV10 force constants by finite differences in the DFT code, 13 runs (99 to 109 atoms): 218 to 1,836 s each on 16 vCPUs (AMD EPYC, AMD EPYC 9755, Intel Xeon).", "r²SCAN+rVV10 force constants by finite differences in the DFT code, 4 runs (7 to 10 atoms): 96 to 736 s each on 8 vCPUs (AMD EPYC, AMD EPYC 9755, Intel Xeon).", "r²SCAN+rVV10 search for a saddle and its ends in the DFT code, with the learned potential PET-MAD choosing the steps, 2 runs (109 atoms): 465 to 563 s each on 16 vCPUs (Intel Xeon 6975P-C).", "rev-vdW-DF2 single points on 6 structures in the DFT code, with a search for lower electronic states (109 atoms): 460 s on 16 vCPUs (AMD EPYC 9755).", "RPBE single points on 6 structures in the DFT code, with a search for lower electronic states (109 atoms): 331 s on 16 vCPUs (AMD EPYC 9755).", "HSE06-D3(BJ) single points on 6 structures in the DFT code, with a search for lower electronic states (109 atoms): 137 s on one H100.", "ωB97M-V single points on 6 structures in the DFT code, with a search for lower electronic states (109 atoms): 176 s on one H100.", "HSE06-D3(BJ) single point, with a search for lower electronic states, 3 runs (96 to 102 atoms): 14 to 16 s each on one H200.", "ωB97M-V single point, with a search for lower electronic states, 3 runs (96 to 102 atoms): 20 to 29 s each on one H200.", "r²SCAN+rVV10 relaxation of a molecule in the DFT code, with the learned potential OrbMol-v2 choosing the steps, 2 runs (7 to 10 atoms): 19 to 20 s each on 16 vCPUs (AMD EPYC).", "a run of the DFT code that needed more memory, 2 runs (7 to 10 atoms): 33 to 47 s each on 8 vCPUs (AMD EPYC).", "ωB97M-V single point of a molecule in the DFT code, with a search for lower electronic states, 2 runs (7 to 10 atoms): 16 to 17 s each on one H200."]}